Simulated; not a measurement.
{"fragment": "Ti(CH3)Cl3", "formula": "TiCH3Cl3", "face": "γ-TiAl(110)", "about": "Part of a network of reactions for the thermal atomic layer deposition of TiAl on itself. The slab was cut from the crystal at rev-vdW-DF2's lattice (a = 2.808, c = 4.064 Å), and is 8.4 Å thick, with its lowest 57% of atoms held and Al outermost. Its indices are those of the usual four-atom cell, whose a is √2 times that one. In rev-vdW-DF2 it had the lowest surface energy, by only 1 to 3%, of 8 endings of 5 low-index faces that aren't polar, each in its smallest cell, at chemical potentials midway between those of the film's equilibria with its two neighbouring solids. In rev-vdW-DF2's tests of this slab with Cl, CO and an adatom, a finer k-mesh than the energies' moved an energy of adsorption by up to 0.02 eV (1.3%), a wider cell (where the site was the same) by 0.02 eV (1.4%), and more held layers by 0.09 eV (6.0%), where the percentages are of those energies' mean size. The film is taken to be this form of the crystal, though it may grow in another, or be amorphous. The clean slab has no moment in rev-vdW-DF2, but r²SCAN+rVV10 has a magnetic state that is 5 meV an atom lower, which isn't used.", "method": "Plane-wave PAW DFT. rev-vdW-DF2 made the structures and vibrations, from starts that learned potentials proposed, and r²SCAN+rVV10, optB88-vdW and RPBE are single points on those structures. optB88-vdW is close kin to rev-vdW-DF2, so their agreement shows little, and RPBE has no dispersion, so it binds large fragments too weakly. A star marks what is adsorbed. Each fragment is alone in its cell on a clean face, where a film that grows is crowded and rough. Energies are electronic, with no zero-point energy unless they say so. The slab is Al48Ti36, with its lowest 48 atoms held, in a cell of 1.37 nm² by 25 Å, with a dipole correction. Its k-mesh is 2×2 shifted for structures and 3×3 for energies, which are extrapolated from a Gaussian smearing of 0.2 eV. Each energy had a search for lower electronic states. rev-vdW-DF2's also tested for a magnet, and the other methods have spin only where it found one. Free molecules and solids were relaxed in rev-vdW-DF2 too, in cells and meshes of their own, and each method has one cutoff for them and the slab. Atoms count as bonded within 1.22 times the sum of their covalent radii plus 0.1 Å, and hollows of different stacking aren't told apart. Wavenumbers are with the slab held still, so by the reduced mass the stretch of a bond to one of its atoms is too low, by up to about half where that atom is much the lighter.", "search": "The learned potential PET-MAD relaxed 112 starts, which were made by bringing the free molecule down onto the face, and as that could put its centre on the slab, 72 more that were docked. It then tried 96 changes to the lowest. Another learned potential relaxed 144 more starts. DFT relaxed 2 of the proposed structures.", "known_errors": ["Against 9 binding energies of H, O and small molecules on Ru, Rh and Ir, derived from measurements, the mean absolute error was 0.33 eV (29% of the mean size) in rev-vdW-DF2, 0.49 (43%) in r²SCAN+rVV10, 0.33 (29%) in optB88-vdW and 0.29 (25%) in RPBE. In rev-vdW-DF2, all of them were too strong. RPBE's error is mostly that of NH₃ and two alkanes, which it binds too weakly or not at all. In rev-vdW-DF2, 7 differences between them of over 0.2 eV (0.61 on average) were 25% off, and 100% had the right sign. So rev-vdW-DF2 missed our pass mark (0.2 eV and 25%, with differences under 50% off and 85% right in sign). Trends between faces are barely tested. No measured case had a halogen, a precursor or a large ligand, or was on Mo or a compound.", "In all 26 whole reactions that were checked against tabulated enthalpies (of metal halides, carbonyls and RuO₄), all four methods put the way from the gaseous precursor to the film too far uphill, by a mean 1.6 to 1.9 eV a molecule (47% to 57% of the mean size). Their spread doesn't show this error, and how it's shared among the steps is unknown.", "A random 75 early fragments were searched again, about three times as hard and from another seed. In rev-vdW-DF2 that found a state over 0.1 eV lower (3% of a mean formation energy) in 6 of them, by at most 0.8 eV. The larger ones among them had had about 50 to 65 starts on PET-MAD, where later ones have 112."], "adsorption_energy_eV": {"reaction": "Ti(CH3)Cl3(g) → Ti(CH3)Cl3*", "rev-vdW-DF2": -2.36, "r²SCAN+rVV10": -2.51, "optB88-vdW": -2.39, "RPBE": -1.13, "range": "1.38 eV, 66% of their mean size (0.15 eV without RPBE)", "signs": "agree"}, "formation_energy_eV": {"reaction": "Ti(solid) + CH4(g) + 3 HCl(g) → Ti(CH3)Cl3* + 2 H2(g)", "rev-vdW-DF2": -5.29, "r²SCAN+rVV10": -5.66, "optB88-vdW": -5.56, "RPBE": -3.95, "range": "1.71 eV, 33% of their mean size (0.37 eV without RPBE)", "signs": "agree"}, "desorption": {"about": "Whole, by detailed balance with an ideal gas, assuming that every collision sticks with no barrier, on 15 sites a nm². It may react sooner. The adsorbate's atoms vibrate harmonically on a rigid slab, with imaginary modes and those under 50 cm⁻¹ raised to that, which understates the entropy of what is loosely bound.", "°C": [200, 300, 400], "rev-vdW-DF2_zero_point_change_on_adsorbing_eV": 0.05, "free_energy_of_adsorption_at_10_Pa_eV": {"rev-vdW-DF2": [-0.88, -0.59, -0.3], "r²SCAN+rVV10": [-1.03, -0.74, -0.45], "optB88-vdW": [-0.91, -0.62, -0.32], "RPBE": [0.34, 0.64, 0.93]}, "log10_rate_constant_per_s": {"rev-vdW-DF2": [-5.6, -1.4, 1.5], "r²SCAN+rVV10": [-7.2, -2.7, 0.4], "optB88-vdW": [-5.9, -1.7, 1.3], "RPBE": [7.5, 9.4, 10.7], "range": [14.7, 12.1, 10.3], "range_without_RPBE": [1.6, 1.3, 1.1]}}, "in_rev-vdW-DF2": {"bonded": "Ti to 4 Al and 1 Ti; C to 1 Al; Cl to 1 Al (×3)", "bonds_to_the_slab_Å": {"Ti1–Ti(s)": [2.74], "Ti1–Al(s)": [2.76, 2.9, 2.95, 2.96], "C2–Al(s)": [2.16], "Cl6–Al(s)": [2.37], "Cl7–Al(s)": [2.35], "Cl8–Al(s)": [2.34]}, "own_bonds_Å": {"Ti1–C2": 2.33, "C2–H3": 1.11, "C2–H4": 1.1, "C2–H5": 1.1, "Ti1–Cl6": 2.43, "Ti1–Cl7": 2.45, "Ti1–Cl8": 2.48}, "bader_charge_e": -1.76, "bader_charges_e": {"Ti1": 1.2, "C2": -0.7, "H3": -0.0, "H4": 0.03, "H5": 0.01, "Cl6": -0.76, "Cl7": -0.76, "Cl8": -0.77}, "work_function_eV": {"clean": 4.29, "with_it": 4.52}, "d_band_centre_of_the_bonded_atoms_when_clean_eV": 1.13, "largest_move_of_a_slab_atom_Å": 0.19, "wavenumbers_cm-1": "56 80 87 142 145 163 174 182 187 198 240 261 295 298 310 392 576 655 1206 1353 1387 2849 2940 3010", "poses_and_their_eV_above_it_on_the_structures_mesh": [["Ti to 4 Al and 1 Ti; C to 1 Al; Cl to 1 Al (×3)", 0.0], ["Ti to 3 Al and 2 Ti; C to 1 Al; Cl to 1 Al (×2); Cl to 1 Ti", 0.68]], "structure_Å": "Ti1 0.00 0.00 1.56; C2 1.59 -1.52 2.31; H3 1.18 -0.96 3.18; H4 2.68 -1.46 2.48; H5 1.26 -2.56 2.43; Cl6 -1.57 -1.67 2.38; Cl7 1.65 1.59 2.40; Cl8 -1.68 1.60 2.42; Ti(s) -0.07 0.04 -1.18; Al(s) 1.96 -1.37 0.19; Al(s) -2.16 -1.38 0.10; Al(s) 2.03 1.47 0.09; Al(s) -2.16 1.45 0.14"}, "run_times": ["a search for a fragment's poses with the learned potential PET-MAD (92 atoms): 930 s on 16 vCPUs (AMD EPYC).", "relaxations with a learned potential, and not DFT (92 atoms): 16 s on one shared H100.", "rev-vdW-DF2 relaxation of a slab, 3 runs (84 to 92 atoms): 24 to 322 s each on 16 vCPUs (AMD EPYC, Intel Xeon).", "rev-vdW-DF2 single point on a slab, with a search for lower electronic states, 3 runs (84 to 92 atoms): 22 to 1,077 s each on 16 vCPUs (AMD EPYC, Intel Xeon).", "r²SCAN+rVV10 single point on a slab, with a search for lower electronic states, 2 runs (84 to 92 atoms): 85 to 216 s each on 16 vCPUs (AMD EPYC, Intel Xeon).", "optB88-vdW single point on a slab, with a search for lower electronic states, 2 runs (84 to 92 atoms): 35 to 216 s each on 16 vCPUs (AMD EPYC, Intel Xeon).", "RPBE single point on a slab, with a search for lower electronic states, 2 runs (84 to 92 atoms): 26 to 122 s each on 16 vCPUs (AMD EPYC, Intel Xeon).", "rev-vdW-DF2 force constants of an adsorbate by finite differences in the DFT code, 2 runs (92 atoms): 1,426 to 1,551 s each on 16 vCPUs (Intel Xeon)."]}